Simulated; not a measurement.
{"formula": "Ba3NiO4", "space_group": "R-3", "property": "band gap", "method": {"name": "HSE06, without phonons or spin–orbit coupling", "program": "dft", "known_error": "In our tests on 44 magnetic insulators of 3d metals, HSE06 missed the measured gap, mostly an edge of absorption, by 0.7 eV on average, and was usually too wide."}, "notes": ["Those differ slightly, which adds to the error of any difference between the runs, and can by itself fail a check.", "HSE06's band edges were sought on its k-mesh, at points where the ground state's bands lie at or near their edges, and where its own levels pointed to a narrower gap. So a place that symmetry doesn't fix is usually taken from those bands, and is only rough.", "Excitations within a partly filled d shell can absorb light far below this gap.", "Coordinates of k are in the reciprocal axes of the conventional cell.", "The remaining notes are on the crystal's structure and ground state.", "r²SCAN+U can choose the wrong magnetic order, or give one to a crystal that really has none."], "structure": {"cell": {"a": 7.86, "c": 16.626}, "sites": [["Ba", "18f", 0.0028, 0.4162, 0.2515], ["Ni", "6c", 0, 0, 0.2416], ["O", "3a", 0, 0, 0], ["O", "3b", 0, 0, 0.5], ["O", "18f", 0.0011, 0.7665, 0.2512]], "relaxed_in": "r²SCAN+U (U = 2.4 eV on Ni)", "starting_structure": "a calculated one from the Materials Project"}, "values": {"band_gap_eV": 3.59, "gap_type": "indirect, but nearly direct", "valence_top_at": "near k = (0, 0, 0.19)", "conduction_bottom_at": "near k = (0, 0, 0.87)", "least_direct_gap_eV": 3.61, "least_direct_gap_at": "near k = (0, 0, 0.31)", "sizes_of_the_largest_moments_within_atomic_spheres_μB": {"Ni": 1.5, "O": 0.13}}, "ground_state": {"method": "r²SCAN+U", "program": "dft", "energy_above_hull_meV_per_atom": 30, "band_gap_eV": 2.31, "magnetic_order": "antiferromagnetic"}, "notes_on_the_results": {"notes": ["At their nearest, the two edges' k-points lie 0.25 Å⁻¹ apart.", "The remaining notes are on the crystal's structure and ground state.", "The crystal's relaxation began in space group R-3c with 16 atoms in the primitive cell, and didn't keep that symmetry."]}, "run_times": {"this_property": ["HSE06 single point with band energies (16 atoms, 3×3×3 k-mesh, bands at 4 k-points, spin-polarised): 97 s on 16 vCPUs (Intel Xeon).", "PBEsol+U single point (16 atoms, 2×2×2 k-mesh, spin-polarised): 14 s on 4 vCPUs (Intel Xeon).", "PBEsol+U single point (16 atoms, 2×2×2 k-mesh, spin-polarised): 15 s on 16 vCPUs (Intel Xeon).", "HSE06 single point with band energies, 2 runs (16 atoms, 3×3×3 k-mesh, bands at 4 k-points, spin-polarised): 2.5 to 8.8 min each on 16 vCPUs (Intel Xeon).", "PBEsol+U search for the lowest filling of the orbitals (16 atoms, 2×2×2 k-mesh, spin-polarised, light settings): 24 s on 4 vCPUs (Intel Xeon).", "Together these used 3.6 vCPU-hours."]}}